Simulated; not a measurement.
{"formula": "Ta6Cr5Ru", "space_group": "Immm", "property": "Bader charges", "method": {"name": "r²SCAN, with Bader's analysis of the density", "program": "our DFT code", "known_error": "In our tests on over 100 crystals, our DFT code's and VASP's mean charges of an element differed by 0.01 e in the median, and by about 0.3 e at most, in perchlorates, where our DFT code's match a calculation with all the electrons."}, "notes": ["Sites are numbered by element in the order of the structure's list, and are given only where an element's atoms differ by 0.05 e or more.", "A Bader charge is not an oxidation state: in a salt it's usually smaller, and in an alloy it also counts how the atoms share the space.", "Our own script averages the atoms' charges, and gives any maximum of the density on a bond between two like atoms of a non-metal or metalloid to those atoms.", "Electrons between the atoms, as in an electride, count as an atom's unless the density has a maximum there.", "The values leave out spin–orbit coupling.", "The remaining notes are on the crystal's structure and ground state.", "r²SCAN puts the magnetic metals Cr, Fe and Co too low in energy beside many of their compounds, so one that has been made can seem unstable, most of all where that element is among its competing phases.", "r²SCAN can give a metal moments that are too large, or that the real one lacks, and can choose the wrong order."], "values": {"mean_charges_e": {"Ta": 0.48, "Cr": -0.26, "Ru": -1.6}, "charges_of_unlike_sites_e": {"Ta1": 0.55, "Ta2": 0.45}, "mean_basin_volumes_Å3": {"Ta": 15.7, "Cr": 13.2, "Ru": 19.2}}, "structure": {"cell": {"a": 4.396, "b": 6.213, "c": 13.135}, "sites": [["Ta", "4g", 0, 0.2459, 0], ["Ta", "8l", 0, 0.2521, 0.3318], ["Cr", "2b", 0, 0.5, 0.5], ["Cr", "4i", 0, 0, 0.1661], ["Cr", "4j", 0.5, 0, 0.3323], ["Ru", "2c", 0.5, 0.5, 0]], "relaxed_in": "r²SCAN", "starting_structure": "a guess, made by putting other elements into a known structure and scaling its cell"}, "ground_state": {"method": "r²SCAN", "program": "our DFT code", "energy_above_hull_meV_per_atom": 63, "magnetic_order": "ferromagnetic"}, "run_times": {"this_property": ["Our DFT code, r²SCAN single point with Bader charges (12 atoms, 576 k-points, spin-polarised): 85 s on 16 vCPUs (AMD EPYC)."]}}